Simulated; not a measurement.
{"property": "formation energy and charge levels of a defect in a 2D semiconductor or insulator", "host": "monolayer ZrS₂ (1T)", "formula": "ZrS2", "defect": "an adatom of Ni", "symbol": "Ni_ad", "series": ["Adatoms on monolayer ZrS₂, with what is put in changing", "Monolayers with Ni as an adatom, with the host changing"], "method": "Plane-wave PAW DFT in our DFT code, on a free-standing monolayer that repeats only in its plane, with no symmetry and no vibrations. r²SCAN+rVV10 made 97 rough relaxations in a cell of 36 sites at one k-point, from different sites, remade bonds, random moves and net spins, and from the lowest neutral shapes among 120 relaxations in the learned potential PET-MAD and in another. r²SCAN+rVV10 relaxed the lowest few at each charge in the main cell of 108 sites at Γ, and HSE06, which has no dispersion here, relaxed the lowest few of those, and each charge's shape at the next. r²SCAN+rVV10 also tried HSE06's lowest. rev-vdW-DF2 relaxed only r²SCAN+rVV10's lowest, or failing that HSE06's. Each of these three functionals has its own lattice, which is held. Forces were brought under 0.025 eV/Å. The charges from −2 to +2 were tried. The screened hybrid is a single point on HSE06's structure. It is r²SCAN with a share of exact exchange that follows the sheet's calculated screening, from 9% at short range to 100% at long range. Spin–orbit coupling is only in the values that name it, which are single points with any moment along the normal. Each listed charge's lowest state in the main cell was tested by our DFT code's search for lower electronic states. A charged cell is corrected to a lone defect by our own form of the dielectric-slab correction (after Komsa and others, Phys. Rev. X 4, 031044), with r²SCAN+rVV10's static polarisabilities and the far atoms' potentials.", "lab_check_and_known_error": "This kind missed its lab check for levels, sites and ionisation energies, and passed it for the type of doping. The levels were measured by tunnelling in Mo and W dichalcogenides on substrates, while these sheets are free, and are themselves uncertain by 0.1 to 0.35 eV. With spin–orbit shifts added, HSE06's one-electron levels missed 21 measured depths by 0.30 eV on average (14% of the gap, against a mark of 10%), mostly by being shallower, and ordered 87% of clearly different pairs rightly. Its charge transition levels missed 12 by 0.29 eV (15%), the screened hybrid's by 0.27 (14%), and both ordered only 55% rightly. HSE06 had the measured type of doping in 24 of 26 cases, and the site, shape or spin in 10 of 14, some of them measured on thicker crystals, and two hosts' ionisation energies missed by 3% on average. Before doubtful measurements were set aside those were 25 of 29, 10 of 15 and, for three hosts, 6%. No formation energy was checked against a measurement. In r²SCAN+rVV10, and mostly in Mo and W dichalcogenides, a cell about twice as large moved formation energies and levels by 0.02 eV on average (under 1% of the mean energy or gap), though a shallow carrier's can move by 0.2. In that functional VASP repeated 49 formation energies to 0.02 eV on average (0.7% of their mean size), and 99 levels to under 0.01 eV (0.3% of the gap). In 59 cases from across this kind, a search with three times the starts found an HSE06 state that was over 0.1 eV lower (4% of a typical gap) at 10 of 195 charges, by up to 0.85 eV, though at none in a Mo or W dichalcogenide.", "definitions": "A defect counts as named while its guests stay near their sites and no other atom leaves its own by most of a bond. Other defects of the same atoms, such as swaps, weren't searched in full. Charge transition levels are thermodynamic, between the lowest shapes and spins found at each charge, and include the weakly screened energy of charging a sheet in vacuum. Of the band gaps, only the screened hybrid's and G₀W₀'s have that energy too, so a level just beyond another method's edge (a negative depth) can be inside a free sheet's gap. The screened hybrid's depths can be a few tenths of an eV too large, as its gap is mostly wider than G₀W₀'s and lacks spin–orbit coupling. A substrate or a dielectric would narrow the gap, and make donors and acceptors shallower. A carrier spreads over the cell if its mean weight on the outer half of the atoms is over 60% of that on all. A charge that is only such a carrier isn't counted, and a method that doesn't hold a charge has no value for its levels. A defect that is positive at mid-gap acts as a donor, and one that is negative as an acceptor, while a neutral one may still be a deep trap. There two charges are given where a level lies within 0.1 eV, and a neutral defect's spread carrier counts as given up. The screening length is 2π times the in-plane polarisability. One-electron levels are Kohn–Sham eigenvalues above that method's valence band, aligned by the far atoms with no charge correction. They're among the ten bands on either side of the last filled one, less those that spread over the cell. Without spin or spin–orbit coupling each holds two electrons. HSE06's solid reservoirs have r²SCAN+rVV10's cells, which are scaled to its own minimum unless they hold layers, chains or molecules. In a limit that is rich in one of the host's elements, the monolayer sets the other's, and no further compound is considered. A method in which the monolayer is unstable against its elements has no such limits. Heights count from the bent sheet, and nearest atoms are in Å from the defect's middle, with z along the normal. Moments are Hirshfeld's. A small v is a vacancy.", "notes": ["The functionals differ over magnetic metals, and HSE06 suits them least, so formation energies from metallic Ni are less sure, though the levels don't rest on that. In HSE06, r²SCAN+rVV10 and rev-vdW-DF2 that metal has 0.9, 0.7 and 0.6 μB, and a cohesion of 3.4, 4.8 and 4.9 eV an atom.", "Ni_ad(+2) is counted, in r²SCAN+rVV10 and the runs that start from it, with another shape. There: One Ni lies 0.73 Å beyond the sheet's outer plane of atoms, in line with a site of S on the sheet's far side along the normal, with 3 S at 2.19 Å and 3 Zr at 3.17 Å. The sheet bends by 0.2 Å across the cell.", "Ni_ad(+2) ended with another shape in rev-vdW-DF2 than it started with."], "host_values": {"lattice_constants_Å": {"HSE06": [3.678], "r²SCAN+rVV10": [3.678], "rev-vdW-DF2": [3.664]}, "bonds_in_HSE06_Å": {"Zr–S": [2.56]}, "band_gap_eV": {"HSE06": 2.05, "screened hybrid": 2.86, "r²SCAN+rVV10": 1.54, "rev-vdW-DF2": 1.14, "r²SCAN+rVV10 with spin–orbit coupling": 1.49, "G₀W₀ from r²SCAN, on HSE06's structure": 2.77}, "valence_band_from_the_vacuum_eV": {"HSE06": -7.11, "screened hybrid": -7.51, "r²SCAN+rVV10": -6.8, "rev-vdW-DF2": -6.59, "r²SCAN+rVV10 with spin–orbit coupling": -6.76}, "static_screening_length_in_r²SCAN+rVV10_Å": 122.3, "carriers_trapped_by_the_perfect_sheet": {"about": "In the same cells and methods, the sheet with no defect was searched for a pair of holes or of electrons that traps itself, from joined atoms and broken bonds, and in HSE06 for a single carrier, from a few distortions. A positive depth means that they are lower trapped than in the band, and a negative one that the state is metastable. No barrier to trapping was calculated, and none of this was checked against a measurement.", "states": [{"carriers": "two holes", "structure_in_HSE06": "Of the host's atoms, these have drawn together: S–S from 3.68 to 2.08 Å. Of the host's atoms, these have drawn apart: S–Zr from 2.56 to 3.67 Å (×2). The sheet bends by 0.3 Å across the cell.", "transition": "(+2/0)", "above_the_valence_band_eV": {"HSE06": -0.04, "screened hybrid": 0.24, "r²SCAN+rVV10": -0.44}}]}, "formation_energy_eV_per_formula_unit": {"HSE06": -5.29, "r²SCAN+rVV10": -5.19, "rev-vdW-DF2": -4.7}}, "formation_energy_when_neutral_eV": {"from fcc Ni": {"HSE06": 0.2, "r²SCAN+rVV10": 0.34, "rev-vdW-DF2": 0.15}}, "energy_released_as_the_free_neutral_atom_joins_the_sheet_eV": {"HSE06": 3.17, "r²SCAN+rVV10": 4.51, "rev-vdW-DF2": 4.72}, "charge_with_the_Fermi_level_at_mid_gap": {"HSE06": "+1", "screened hybrid": "+1 or 0", "r²SCAN+rVV10": "0", "rev-vdW-DF2": "0"}, "charges_stable_within_the_gap": {"HSE06": [2, 1, 0], "screened hybrid": [2, 1, 0, -1]}, "charge_transition_levels": [{"transition": "(+2/+1)", "caution": "Some of these results are doubtful; see the notes after them.", "from_the_vacuum_eV": {"HSE06": -6.82, "screened hybrid": -6.82, "r²SCAN+rVV10": -6.85, "rev-vdW-DF2": -6.85, "r²SCAN+rVV10 with spin–orbit coupling": -6.85}, "above_the_valence_band_eV": {"HSE06": 0.29, "screened hybrid": 0.69, "r²SCAN+rVV10": -0.05, "rev-vdW-DF2": -0.25, "r²SCAN+rVV10 with spin–orbit coupling": -0.1}, "below_the_conduction_band_eV": {"HSE06": 1.77, "screened hybrid": 2.17, "r²SCAN+rVV10": 1.59, "rev-vdW-DF2": 1.39, "r²SCAN+rVV10 with spin–orbit coupling": 1.59}, "notes_on_the_results": {"caution": ["At the charge +2, r²SCAN+rVV10 has another shape or spin than HSE06, and rev-vdW-DF2 starts from that."]}}, {"transition": "(+1/0)", "from_the_vacuum_eV": {"HSE06": -5.79, "screened hybrid": -6.1, "r²SCAN+rVV10": -6.31, "rev-vdW-DF2": -6.49, "r²SCAN+rVV10 with spin–orbit coupling": -6.31}, "above_the_valence_band_eV": {"HSE06": 1.32, "screened hybrid": 1.4, "r²SCAN+rVV10": 0.49, "rev-vdW-DF2": 0.1, "r²SCAN+rVV10 with spin–orbit coupling": 0.45}, "below_the_conduction_band_eV": {"HSE06": 0.73, "screened hybrid": 1.45, "r²SCAN+rVV10": 1.05, "rev-vdW-DF2": 1.03, "r²SCAN+rVV10 with spin–orbit coupling": 1.05}}, {"transition": "(0/-1)", "caution": "Some of these results are doubtful; see the notes after them.", "from_the_vacuum_eV": {"HSE06": -4.99, "screened hybrid": -5.0}, "above_the_valence_band_eV": {"HSE06": 2.12, "screened hybrid": 2.51}, "below_the_conduction_band_eV": {"HSE06": -0.07, "screened hybrid": 0.35}, "notes_on_the_results": {"caution": ["The defect overlaps its images, so this value depends on the cell's size."]}}, {"transition": "(-1/-2)", "caution": "Some of these results are doubtful; see the notes after them.", "from_the_vacuum_eV": {"HSE06": -4.62, "screened hybrid": -4.61}, "above_the_valence_band_eV": {"HSE06": 2.49, "screened hybrid": 2.9}, "below_the_conduction_band_eV": {"HSE06": -0.44, "screened hybrid": -0.04}, "notes_on_the_results": {"caution": ["The defect overlaps its images, so this value depends on the cell's size."]}}], "agreement_of_the_methods": "HSE06, r²SCAN+rVV10 and rev-vdW-DF2 agree on the sign of the formation energy from the elements, and span 0.19 eV, or 56% of the largest. HSE06, screened hybrid, r²SCAN+rVV10 and rev-vdW-DF2 disagree on its charge at mid-gap, though a level lies close to there. From the vacuum, the 4 functionals' (+2/+1) levels span 0.03 eV, or 1% of HSE06's gap. From the vacuum, the 4 functionals' (+1/0) levels span 0.70 eV, or 34% of HSE06's gap. From the vacuum, the 2 functionals' (0/-1) levels span 0.01 eV, or 0% of HSE06's gap. From the vacuum, the 2 functionals' (-1/-2) levels span 0.01 eV, or 0% of HSE06's gap.", "states": [{"charge": 2, "method": "HSE06", "net_spin_μB": 2, "structure": "One Ni lies 1.01 Å beyond the sheet's outer plane of atoms, in line with a site of Zr along the normal, with 3 S at 2.24 Å and 1 Zr at 2.90 Å. The sheet bends by 0.3 Å across the cell.", "largest_moments_μB": ["Ni 1.58", "S 0.09", "S 0.09", "S 0.09"], "Bader_charges_e": ["Ni +0.91"], "one_electron_levels_in_the_gap_eV": {"HSE06": ["1.77 (×2): down, empty, 64% on Ni, 23% on S, 12% on Zr"], "r²SCAN+rVV10 with spin–orbit coupling": ["0.67 (×2): empty"]}, "charge_correction_eV": 1.95, "nearest_atoms": ["Ni 0.00 0.00 2.21", "S -1.72 -0.99 1.18", "S 0.00 1.99 1.18", "S 1.72 -0.99 1.17", "Zr 0.00 0.00 -0.69"], "next_states_found": [{"higher_by_eV": {"HSE06": 0.02}, "net_spin_μB": 2, "structure": "One Ni lies 0.94 Å beyond the sheet's outer plane of atoms, in line with a site of S on the sheet's far side along the normal, with 3 S at 2.24 Å and 3 Zr at 3.36 Å. The sheet bends by 0.2 Å across the cell."}]}, {"charge": 1, "method": "HSE06", "net_spin_μB": 1, "structure": "One Ni lies 0.61 Å beyond the sheet's outer plane of atoms, in line with a site of S on the sheet's far side along the normal, with 3 S at 2.22 (×2) and 2.25 Å and 3 Zr at 2.93 and 3.04 (×2) Å.", "largest_moments_μB": ["Ni 0.94"], "Bader_charges_e": ["Ni +0.54"], "one_electron_levels_in_the_gap_eV": {"HSE06": ["0.09: down, filled, 79% on S, 15% on Ni, 6% on Zr"], "r²SCAN+rVV10 with spin–orbit coupling": ["0.07: filled", "0.25: filled", "0.92: empty"]}, "charge_correction_eV": 0.48, "nearest_atoms": ["Ni 0.00 0.00 2.02", "S 1.83 1.14 1.47", "S -0.08 -2.15 1.47", "S -1.89 1.09 1.45", "Zr 1.81 -1.04 -0.04", "Zr -0.05 2.19 -0.07", "Zr -1.92 -1.06 -0.08", "S -0.04 0.02 -1.45"], "next_states_found": [{"higher_by_eV": {"HSE06": 0.17}, "net_spin_μB": 1, "structure": "One Ni lies 0.90 Å beyond the sheet's outer plane of atoms, in line with a site of Zr along the normal, with 3 S at 2.26 (×2) and 2.28 Å and 1 Zr at 2.64 Å. The sheet bends by 0.2 Å across the cell."}]}, {"charge": 0, "method": "HSE06", "net_spin_μB": 0, "structure": "One Ni lies 0.34 Å beyond the sheet's outer plane of atoms, in line with a site of S on the sheet's far side along the normal, with 3 S at 2.17 Å and 3 Zr at 2.78 Å.", "Bader_charges_e": ["Ni +0.19"], "one_electron_levels_in_the_gap_eV": {"HSE06": ["0.27 (×2): filled, 58% on S, 31% on Ni, 11% on Zr"], "r²SCAN+rVV10 with spin–orbit coupling": ["0.35 (×4): filled"]}, "nearest_atoms": ["Ni 0.00 0.00 1.76", "S 1.86 1.07 1.45", "S -1.86 1.07 1.45", "S 0.00 -2.15 1.46", "Zr 0.00 2.12 -0.04", "Zr 1.84 -1.06 -0.04", "Zr -1.84 -1.06 -0.04", "S 0.00 0.00 -1.50"], "next_states_found": [{"higher_by_eV": {"HSE06": 0.47}, "net_spin_μB": 2, "structure": "One Ni lies 0.57 Å beyond the sheet's outer plane of atoms, in line with a site of S on the sheet's far side along the normal, with 3 S at 2.22 (×2) and 2.24 Å and 3 Zr at 2.91 and 3.00 (×2) Å."}]}, {"charge": -1, "method": "HSE06", "net_spin_μB": 1, "structure": "One Ni lies 0.30 Å beyond the sheet's outer plane of atoms, in line with a site of S on the sheet's far side along the normal, with 3 S at 2.17 Å and 3 Zr at 2.75 Å.", "largest_moments_μB": ["Zr 0.07", "Zr 0.07", "Zr 0.07", "Zr 0.06", "Zr 0.06", "Zr 0.06"], "Bader_charges_e": ["Ni +0.15"], "one_electron_levels_in_the_gap_eV": {"HSE06": ["0.27 (×2): up, filled, 58% on S, 30% on Ni, 12% on Zr", "1.85: up, filled, 57% on Zr, 38% on S, 5% on Ni", "0.25 (×2): down, filled, 60% on S, 30% on Ni, 11% on Zr"]}, "charge_correction_eV": 0.41, "nearest_atoms": ["Ni 0.00 0.00 1.73", "S 1.86 1.08 1.48", "S 0.00 -2.15 1.48", "S -1.87 1.08 1.48", "Zr 1.83 -1.06 -0.03", "Zr 0.00 2.12 -0.03", "Zr -1.83 -1.06 -0.03", "S 0.00 0.00 -1.52"]}, {"charge": -2, "method": "HSE06", "net_spin_μB": 0, "structure": "One Ni lies 0.26 Å beyond the sheet's outer plane of atoms, in line with a site of S on the sheet's far side along the normal, with 3 S at 2.17 Å and 3 Zr at 2.72 Å.", "Bader_charges_e": ["Ni +0.11"], "one_electron_levels_in_the_gap_eV": {"HSE06": ["0.26 (×2): filled, 58% on S, 30% on Ni, 12% on Zr", "1.89: filled, 57% on Zr, 38% on S"]}, "charge_correction_eV": 1.69, "nearest_atoms": ["Ni 0.00 0.00 1.68", "S -1.87 1.08 1.49", "S 0.00 -2.16 1.49", "S 1.87 1.08 1.49", "Zr 0.00 2.11 -0.04", "Zr 1.83 -1.06 -0.04", "Zr -1.83 -1.06 -0.04", "S 0.00 0.00 -1.54"]}], "lowest_neutral_shapes_of_the_search": [{"method": "r²SCAN+rVV10, roughly, in the small cell", "above_the_lowest_eV": 0.0, "net_spin_μB": 0, "structure": "One Ni lies 0.33 Å beyond the sheet's outer plane of atoms, in line with a site of S on the sheet's far side along the normal, with 3 S at 2.16 Å and 3 Zr at 2.79 Å."}, {"method": "r²SCAN+rVV10, roughly, in the small cell", "above_the_lowest_eV": 0.7, "net_spin_μB": 0, "structure": "One Ni lies 0.57 Å beyond the sheet's outer plane of atoms, in line with a site of Zr along the normal, with 3 S at 2.18 Å and 1 Zr at 2.38 Å."}], "run_times": ["r²SCAN+rVV10 single point in our DFT code (36 atoms): 11 s on 4 vCPUs (AMD EPYC).", "r²SCAN+rVV10 rough relaxations of the search, up to eight in turn, in our DFT code, 18 runs (37 atoms): 56 to 6,332 s each on 4 vCPUs (AMD EPYC, Intel Xeon).", "relaxations with a learned potential, and not DFT (37 atoms): 12 s on one shared H100.", "relaxations with the learned potential PET-MAD, and not DFT (37 atoms): 97 s on 16 vCPUs (AMD EPYC).", "r²SCAN+rVV10 single point in our DFT code, 5 runs (108 to 109 atoms): 29 to 621 s each on 16 vCPUs (AMD EPYC, Intel Xeon).", "r²SCAN+rVV10 relaxation in our DFT code, 8 runs (109 atoms): 73 to 262 s each on 16 vCPUs (AMD EPYC, Intel Xeon).", "HSE06 single point in our DFT code (108 atoms): 15 s on one H200.", "HSE06 relaxation in our DFT code, 9 runs (109 atoms): 11 to 31 s each on one H200.", "HSE06 relaxation in our DFT code (109 atoms): 160 s on 16 vCPUs (AMD EPYC).", "HSE06 search for a lower electronic state in our DFT code, 3 runs (109 atoms): 31 to 68 s each on one H200.", "HSE06 search for a lower electronic state in our DFT code, 2 runs (109 atoms): 2,581 to 3,574 s each on 16 vCPUs (AMD EPYC, Intel Xeon).", "r²SCAN+rVV10 search for a lower electronic state in our DFT code, 4 runs (109 atoms): 176 to 703 s each on 16 vCPUs (AMD EPYC, Intel Xeon).", "screened hybrid single point in our DFT code (108 atoms): 24 s on one H100.", "screened hybrid single point with a search for a lower electronic state in our DFT code, 4 runs (109 atoms): 40 to 116 s each on one H200.", "rev-vdW-DF2 single point in our DFT code (108 atoms): 21 s on 16 vCPUs (AMD EPYC).", "rev-vdW-DF2 relaxation with a search for a lower electronic state in our DFT code, 5 runs (109 atoms): 60 to 299 s each on 16 vCPUs (AMD EPYC, Intel Xeon).", "r²SCAN+rVV10 spin–orbit single point in our DFT code (108 atoms): 16 s on one H200.", "r²SCAN+rVV10 spin–orbit single point with a search for a lower electronic state in our DFT code, 2 runs (109 atoms): 16 to 26 s each on one H200.", "r²SCAN+rVV10 spin–orbit single point with a search for a lower electronic state in our DFT code (109 atoms): 60 s on one H100.", "HSE06 search for a lower electronic state in our DFT code (109 atoms): 60 s on one H100.", "screened hybrid single point with a search for a lower electronic state in our DFT code (109 atoms): 1,279 s on 32 vCPUs (Intel Xeon)."]}